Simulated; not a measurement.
{"series": "dissociative adsorption, as the face changes (reaction: H₂O(g) → OH* + H*; crystal: GaAs; cover of the other sites: none)", "what_changes": "the face", "about": "These values are gathered from the members' own records, and the series may have further members that aren't given here. A pair of members is compared in the methods that have both. The methods disagree on it if two put it in opposite orders, each by more than any stated margin, and it's otherwise too close to tell if one is within that margin. Signs are counted likewise. A percentage is null where the mean size is within the margin. Agreement between methods doesn't show that they're right.", "quantities": [{"quantity": "the barrier from the lowest earlier minimum on the surface to the saddle, in eV", "methods_and_checks": ["Plane-wave PAW DFT on slabs in the DFT code, with no zero-point terms. A learned potential proposed the structures, r²SCAN+rVV10 converged them, and any other method is a single point on those. This sort of step missed our check against measurements. Against 3 measured activation energies of hydrides' and HCl's sticking on Si(001) and Ge(001), with zero-point terms added and the lowest of our mechanisms for each, r²SCAN+rVV10 was off by 0.33 eV on average (98% of their mean size), and too low in each. On the same structures the error was 0.26 eV (77%) in HSE06-D3(BJ), 0.21 eV (62%) in rev-vdW-DF2, 0.19 eV (57%) in RPBE. An apparent activation energy of sticking is only a rough measure of the saddle's energy from the gas. RPBE has no dispersion term, so can put a state that dispersion binds, as it does a large adsorbed molecule, far too high. The methods' agreement is therefore also counted without it."], "members": [{"member": "(001)-c(4×4)α, at the two atoms of one dimer (bare Ga and bare As)", "r²SCAN+rVV10": 1.35, "HSE06-D3(BJ)": 1.42, "rev-vdW-DF2": 1.3, "RPBE": 1.38}, {"member": "(001)-c(4×4)β, at the two atoms of one dimer (bare As and bare As)", "note": "Its own record lists a doubt. ", "r²SCAN+rVV10": 2.1, "HSE06-D3(BJ)": 2.29, "rev-vdW-DF2": 1.94, "RPBE": 2.14}, {"member": "(001)-β2(2×4), at the two atoms of one dimer (bare As and bare As)", "note": "Its own record lists a doubt. ", "r²SCAN+rVV10": 3.0, "HSE06-D3(BJ)": 3.1, "rev-vdW-DF2": 2.61, "RPBE": 2.52, "ωB97M-V": 3.36}, {"member": "(110), at two bonded surface atoms (bare Ga and bare As)", "r²SCAN+rVV10": 1.53, "HSE06-D3(BJ)": 1.63, "rev-vdW-DF2": 1.44, "RPBE": 1.43, "ωB97M-V": 1.71}, {"member": "(111)A-2×2, at two bonded surface atoms (bare Ga and bare As)", "r²SCAN+rVV10": 1.25, "HSE06-D3(BJ)": 1.36, "rev-vdW-DF2": 1.23, "RPBE": 1.29, "ωB97M-V": 1.45}, {"member": "(111)B-2×2, at two atoms of one trimer (bare As and bare As)", "r²SCAN+rVV10": 1.5, "HSE06-D3(BJ)": 1.56, "rev-vdW-DF2": 1.31, "RPBE": 1.34}], "agreement": {"margin": 0.03, "all methods but RPBE": {"on_each_member's_sign": {"agree": 6, "disagree": 0}, "on_each_pair's_order": {"agree": 13, "disagree": 0, "too_close_to_tell": 2}}, "all methods": {"on_each_member's_sign": {"agree": 6, "disagree": 0}, "on_each_pair's_order": {"agree": 13, "disagree": 1, "too_close_to_tell": 1}}, "HSE06-D3(BJ) against r²SCAN+rVV10": {"on_each_member's_sign": {"agree": 6, "disagree": 0}, "on_each_pair's_order": {"agree": 14, "disagree": 0, "too_close_to_tell": 1}, "mean_difference": 0.105, "mean_absolute_difference_as_percent_of_the_mean_size": 5.9, "mean_absolute_difference_in_changes_between_members_as_percent_of_their_mean_size": 7.0}, "rev-vdW-DF2 against r²SCAN+rVV10": {"on_each_member's_sign": {"agree": 6, "disagree": 0}, "on_each_pair's_order": {"agree": 13, "disagree": 0, "too_close_to_tell": 2}, "mean_difference": -0.15, "mean_absolute_difference_as_percent_of_the_mean_size": 8.4, "mean_absolute_difference_in_changes_between_members_as_percent_of_their_mean_size": 21.2}, "ωB97M-V against r²SCAN+rVV10": {"on_each_member's_sign": {"agree": 3, "disagree": 0}, "on_each_pair's_order": {"agree": 3, "disagree": 0}, "mean_difference": 0.247, "mean_absolute_difference_as_percent_of_the_mean_size": 12.8, "mean_absolute_difference_in_changes_between_members_as_percent_of_their_mean_size": 10.3}, "RPBE against r²SCAN+rVV10": {"on_each_member's_sign": {"agree": 6, "disagree": 0}, "on_each_pair's_order": {"agree": 13, "disagree": 1, "too_close_to_tell": 1}, "mean_difference": -0.105, "mean_absolute_difference_as_percent_of_the_mean_size": 7.9, "mean_absolute_difference_in_changes_between_members_as_percent_of_their_mean_size": 30.2}}}, {"quantity": "the largest rise on the whole way from the reactants to the products, any desorption included, in eV", "methods_and_checks": ["Plane-wave PAW DFT on slabs in the DFT code, with no zero-point terms. A learned potential proposed the structures, r²SCAN+rVV10 converged them, and any other method is a single point on those. This sort of step missed our check against measurements. Against 3 measured activation energies of hydrides' and HCl's sticking on Si(001) and Ge(001), with zero-point terms added and the lowest of our mechanisms for each, r²SCAN+rVV10 was off by 0.33 eV on average (98% of their mean size), and too low in each. On the same structures the error was 0.26 eV (77%) in HSE06-D3(BJ), 0.21 eV (62%) in rev-vdW-DF2, 0.19 eV (57%) in RPBE. An apparent activation energy of sticking is only a rough measure of the saddle's energy from the gas. RPBE has no dispersion term, so can put a state that dispersion binds, as it does a large adsorbed molecule, far too high. The methods' agreement is therefore also counted without it."], "members": [{"member": "(001)-c(4×4)α, at the two atoms of one dimer (bare Ga and bare As)", "r²SCAN+rVV10": 1.35, "HSE06-D3(BJ)": 1.42, "rev-vdW-DF2": 1.3, "RPBE": 1.38}, {"member": "(001)-c(4×4)β, at the two atoms of one dimer (bare As and bare As)", "note": "Its own record lists a doubt. ", "r²SCAN+rVV10": 2.1, "HSE06-D3(BJ)": 2.29, "rev-vdW-DF2": 1.94, "RPBE": 2.14}, {"member": "(001)-β2(2×4), at the two atoms of one dimer (bare As and bare As)", "note": "Its own record lists a doubt. ", "r²SCAN+rVV10": 3.0, "HSE06-D3(BJ)": 3.1, "rev-vdW-DF2": 2.61, "RPBE": 2.52, "ωB97M-V": 3.36}, {"member": "(110), at two bonded surface atoms (bare Ga and bare As)", "r²SCAN+rVV10": 1.53, "HSE06-D3(BJ)": 1.63, "rev-vdW-DF2": 1.44, "RPBE": 1.43, "ωB97M-V": 1.71}, {"member": "(111)A-2×2, at two bonded surface atoms (bare Ga and bare As)", "r²SCAN+rVV10": 1.25, "HSE06-D3(BJ)": 1.36, "rev-vdW-DF2": 1.23, "RPBE": 1.29, "ωB97M-V": 1.45}, {"member": "(111)B-2×2, at two atoms of one trimer (bare As and bare As)", "r²SCAN+rVV10": 1.5, "HSE06-D3(BJ)": 1.56, "rev-vdW-DF2": 1.31, "RPBE": 1.45}], "agreement": {"margin": 0.03, "all methods but RPBE": {"on_each_member's_sign": {"agree": 6, "disagree": 0}, "on_each_pair's_order": {"agree": 13, "disagree": 0, "too_close_to_tell": 2}}, "all methods": {"on_each_member's_sign": {"agree": 6, "disagree": 0}, "on_each_pair's_order": {"agree": 13, "disagree": 0, "too_close_to_tell": 2}}, "HSE06-D3(BJ) against r²SCAN+rVV10": {"on_each_member's_sign": {"agree": 6, "disagree": 0}, "on_each_pair's_order": {"agree": 14, "disagree": 0, "too_close_to_tell": 1}, "mean_difference": 0.105, "mean_absolute_difference_as_percent_of_the_mean_size": 5.9, "mean_absolute_difference_in_changes_between_members_as_percent_of_their_mean_size": 7.0}, "rev-vdW-DF2 against r²SCAN+rVV10": {"on_each_member's_sign": {"agree": 6, "disagree": 0}, "on_each_pair's_order": {"agree": 13, "disagree": 0, "too_close_to_tell": 2}, "mean_difference": -0.15, "mean_absolute_difference_as_percent_of_the_mean_size": 8.4, "mean_absolute_difference_in_changes_between_members_as_percent_of_their_mean_size": 21.2}, "ωB97M-V against r²SCAN+rVV10": {"on_each_member's_sign": {"agree": 3, "disagree": 0}, "on_each_pair's_order": {"agree": 3, "disagree": 0}, "mean_difference": 0.247, "mean_absolute_difference_as_percent_of_the_mean_size": 12.8, "mean_absolute_difference_in_changes_between_members_as_percent_of_their_mean_size": 10.3}, "RPBE against r²SCAN+rVV10": {"on_each_member's_sign": {"agree": 6, "disagree": 0}, "on_each_pair's_order": {"agree": 14, "disagree": 0, "too_close_to_tell": 1}, "mean_difference": -0.0867, "mean_absolute_difference_as_percent_of_the_mean_size": 6.9, "mean_absolute_difference_in_changes_between_members_as_percent_of_their_mean_size": 28.1}}}, {"quantity": "the saddle's energy from the gas, in eV", "methods_and_checks": ["Plane-wave PAW DFT on slabs in the DFT code, with no zero-point terms. A learned potential proposed the structures, r²SCAN+rVV10 converged them, and any other method is a single point on those. This sort of step missed our check against measurements. Against 3 measured activation energies of hydrides' and HCl's sticking on Si(001) and Ge(001), with zero-point terms added and the lowest of our mechanisms for each, r²SCAN+rVV10 was off by 0.33 eV on average (98% of their mean size), and too low in each. On the same structures the error was 0.26 eV (77%) in HSE06-D3(BJ), 0.21 eV (62%) in rev-vdW-DF2, 0.19 eV (57%) in RPBE. An apparent activation energy of sticking is only a rough measure of the saddle's energy from the gas. RPBE has no dispersion term, so can put a state that dispersion binds, as it does a large adsorbed molecule, far too high. The methods' agreement is therefore also counted without it."], "members": [{"member": "(001)-c(4×4)α, at the two atoms of one dimer (bare Ga and bare As)", "r²SCAN+rVV10": 0.62, "HSE06-D3(BJ)": 0.75, "rev-vdW-DF2": 0.75, "RPBE": 1.12}, {"member": "(001)-c(4×4)β, at the two atoms of one dimer (bare As and bare As)", "note": "Its own record lists a doubt. ", "r²SCAN+rVV10": 1.82, "HSE06-D3(BJ)": 2.01, "rev-vdW-DF2": 1.71, "RPBE": 2.16}, {"member": "(001)-β2(2×4), at the two atoms of one dimer (bare As and bare As)", "note": "Its own record lists a doubt. ", "r²SCAN+rVV10": 2.11, "HSE06-D3(BJ)": 2.27, "rev-vdW-DF2": 1.93, "RPBE": 2.23, "ωB97M-V": 2.49}, {"member": "(110), at two bonded surface atoms (bare Ga and bare As)", "r²SCAN+rVV10": 0.56, "HSE06-D3(BJ)": 0.71, "rev-vdW-DF2": 0.65, "RPBE": 1.02, "ωB97M-V": 0.78}, {"member": "(111)A-2×2, at two bonded surface atoms (bare Ga and bare As)", "r²SCAN+rVV10": 0.72, "HSE06-D3(BJ)": 0.89, "rev-vdW-DF2": 0.85, "RPBE": 1.2, "ωB97M-V": 0.94}, {"member": "(111)B-2×2, at two atoms of one trimer (bare As and bare As)", "r²SCAN+rVV10": 1.24, "HSE06-D3(BJ)": 1.3, "rev-vdW-DF2": 1.1, "RPBE": 1.45}], "agreement": {"margin": 0.03, "all methods but RPBE": {"on_each_member's_sign": {"agree": 6, "disagree": 0}, "on_each_pair's_order": {"agree": 15, "disagree": 0}}, "all methods": {"on_each_member's_sign": {"agree": 6, "disagree": 0}, "on_each_pair's_order": {"agree": 15, "disagree": 0}}, "HSE06-D3(BJ) against r²SCAN+rVV10": {"on_each_member's_sign": {"agree": 6, "disagree": 0}, "on_each_pair's_order": {"agree": 15, "disagree": 0}, "mean_difference": 0.143, "mean_absolute_difference_as_percent_of_the_mean_size": 12.2, "mean_absolute_difference_in_changes_between_members_as_percent_of_their_mean_size": 6.6}, "rev-vdW-DF2 against r²SCAN+rVV10": {"on_each_member's_sign": {"agree": 6, "disagree": 0}, "on_each_pair's_order": {"agree": 15, "disagree": 0}, "mean_difference": -0.0133, "mean_absolute_difference_as_percent_of_the_mean_size": 11.0, "mean_absolute_difference_in_changes_between_members_as_percent_of_their_mean_size": 21.6}, "ωB97M-V against r²SCAN+rVV10": {"on_each_member's_sign": {"agree": 3, "disagree": 0}, "on_each_pair's_order": {"agree": 3, "disagree": 0}, "mean_difference": 0.273, "mean_absolute_difference_as_percent_of_the_mean_size": 24.2, "mean_absolute_difference_in_changes_between_members_as_percent_of_their_mean_size": 10.3}, "RPBE against r²SCAN+rVV10": {"on_each_member's_sign": {"agree": 6, "disagree": 0}, "on_each_pair's_order": {"agree": 15, "disagree": 0}, "mean_difference": 0.352, "mean_absolute_difference_as_percent_of_the_mean_size": 29.8, "mean_absolute_difference_in_changes_between_members_as_percent_of_their_mean_size": 23.8}}}, {"quantity": "the adsorption energy, in eV", "methods_and_checks": ["Plane-wave PAW DFT on slabs in the DFT code, with no zero-point terms. A learned potential proposed the structures, r²SCAN+rVV10 converged them, and any other method is a single point on those. This sort of step missed our check against measurements. Against 3 measured activation energies of hydrides' and HCl's sticking on Si(001) and Ge(001), with zero-point terms added and the lowest of our mechanisms for each, r²SCAN+rVV10 was off by 0.33 eV on average (98% of their mean size), and too low in each. On the same structures the error was 0.26 eV (77%) in HSE06-D3(BJ), 0.21 eV (62%) in rev-vdW-DF2, 0.19 eV (57%) in RPBE. An apparent activation energy of sticking is only a rough measure of the saddle's energy from the gas. RPBE has no dispersion term, so can put a state that dispersion binds, as it does a large adsorbed molecule, far too high. The methods' agreement is therefore also counted without it."], "members": [{"member": "(001)-c(4×4)α, at the two atoms of one dimer (bare Ga and bare As)", "r²SCAN+rVV10": -0.73, "HSE06-D3(BJ)": -0.68, "rev-vdW-DF2": -0.55, "RPBE": -0.26}, {"member": "(001)-c(4×4)β, at the two atoms of one dimer (bare As and bare As)", "note": "Its own record lists a doubt. ", "r²SCAN+rVV10": -0.28, "HSE06-D3(BJ)": -0.28, "rev-vdW-DF2": -0.23, "RPBE": 0.02}, {"member": "(001)-β2(2×4), at the two atoms of one dimer (bare As and bare As)", "note": "Its own record lists a doubt. ", "r²SCAN+rVV10": -0.89, "HSE06-D3(BJ)": -0.83, "rev-vdW-DF2": -0.67, "RPBE": -0.29, "ωB97M-V": -0.86}, {"member": "(110), at two bonded surface atoms (bare Ga and bare As)", "r²SCAN+rVV10": -0.97, "HSE06-D3(BJ)": -0.92, "rev-vdW-DF2": -0.8, "RPBE": -0.41, "ωB97M-V": -0.93}, {"member": "(111)A-2×2, at two bonded surface atoms (bare Ga and bare As)", "r²SCAN+rVV10": -0.53, "HSE06-D3(BJ)": -0.47, "rev-vdW-DF2": -0.38, "RPBE": -0.09, "ωB97M-V": -0.51}, {"member": "(111)B-2×2, at two atoms of one trimer (bare As and bare As)", "r²SCAN+rVV10": -0.27, "HSE06-D3(BJ)": -0.26, "rev-vdW-DF2": -0.21, "RPBE": 0.11}], "agreement": {"margin": 0.03, "all methods but RPBE": {"on_each_member's_sign": {"agree": 6, "disagree": 0}, "on_each_pair's_order": {"agree": 14, "disagree": 0, "too_close_to_tell": 1}}, "all methods": {"on_each_member's_sign": {"agree": 4, "disagree": 1, "too_close_to_tell": 1}, "on_each_pair's_order": {"agree": 13, "disagree": 0, "too_close_to_tell": 2}}, "HSE06-D3(BJ) against r²SCAN+rVV10": {"on_each_member's_sign": {"agree": 6, "disagree": 0}, "on_each_pair's_order": {"agree": 14, "disagree": 0, "too_close_to_tell": 1}, "mean_difference": 0.0383, "mean_absolute_difference_as_percent_of_the_mean_size": 6.3, "mean_absolute_difference_in_changes_between_members_as_percent_of_their_mean_size": 8.1}, "rev-vdW-DF2 against r²SCAN+rVV10": {"on_each_member's_sign": {"agree": 6, "disagree": 0}, "on_each_pair's_order": {"agree": 14, "disagree": 0, "too_close_to_tell": 1}, "mean_difference": 0.138, "mean_absolute_difference_as_percent_of_the_mean_size": 22.6, "mean_absolute_difference_in_changes_between_members_as_percent_of_their_mean_size": 22.2}, "ωB97M-V against r²SCAN+rVV10": {"on_each_member's_sign": {"agree": 3, "disagree": 0}, "on_each_pair's_order": {"agree": 3, "disagree": 0}, "mean_difference": 0.03, "mean_absolute_difference_as_percent_of_the_mean_size": 3.8, "mean_absolute_difference_in_changes_between_members_as_percent_of_their_mean_size": 4.5}, "RPBE against r²SCAN+rVV10": {"on_each_member's_sign": {"agree": 4, "disagree": 1, "too_close_to_tell": 1}, "on_each_pair's_order": {"agree": 13, "disagree": 0, "too_close_to_tell": 2}, "mean_difference": 0.458, "mean_absolute_difference_as_percent_of_the_mean_size": 74.9, "mean_absolute_difference_in_changes_between_members_as_percent_of_their_mean_size": 37.4}}}, {"quantity": "the reaction energy, in eV", "methods_and_checks": ["Plane-wave PAW DFT on slabs in the DFT code, with no zero-point terms. A learned potential proposed the structures, r²SCAN+rVV10 converged them, and any other method is a single point on those. This sort of step missed our check against measurements. Against 3 measured activation energies of hydrides' and HCl's sticking on Si(001) and Ge(001), with zero-point terms added and the lowest of our mechanisms for each, r²SCAN+rVV10 was off by 0.33 eV on average (98% of their mean size), and too low in each. On the same structures the error was 0.26 eV (77%) in HSE06-D3(BJ), 0.21 eV (62%) in rev-vdW-DF2, 0.19 eV (57%) in RPBE. An apparent activation energy of sticking is only a rough measure of the saddle's energy from the gas. RPBE has no dispersion term, so can put a state that dispersion binds, as it does a large adsorbed molecule, far too high. The methods' agreement is therefore also counted without it."], "members": [{"member": "(001)-c(4×4)α, at the two atoms of one dimer (bare Ga and bare As)", "r²SCAN+rVV10": -0.33, "HSE06-D3(BJ)": -0.26, "rev-vdW-DF2": -0.12, "RPBE": 0.15}, {"member": "(001)-c(4×4)β, at the two atoms of one dimer (bare As and bare As)", "note": "Its own record lists a doubt. ", "r²SCAN+rVV10": 0.16, "HSE06-D3(BJ)": 0.24, "rev-vdW-DF2": 0.28, "RPBE": 0.63}, {"member": "(001)-β2(2×4), at the two atoms of one dimer (bare As and bare As)", "note": "Its own record lists a doubt. ", "r²SCAN+rVV10": 0.28, "HSE06-D3(BJ)": 0.38, "rev-vdW-DF2": 0.38, "RPBE": 0.81, "ωB97M-V": 0.17}, {"member": "(110), at two bonded surface atoms (bare Ga and bare As)", "r²SCAN+rVV10": -0.54, "HSE06-D3(BJ)": -0.45, "rev-vdW-DF2": -0.35, "RPBE": 0.0, "ωB97M-V": -0.5}, {"member": "(111)A-2×2, at two bonded surface atoms (bare Ga and bare As)", "r²SCAN+rVV10": -0.24, "HSE06-D3(BJ)": -0.14, "rev-vdW-DF2": 0.0, "RPBE": 0.27, "ωB97M-V": -0.19}, {"member": "(111)B-2×2, at two atoms of one trimer (bare As and bare As)", "r²SCAN+rVV10": 0.35, "HSE06-D3(BJ)": 0.42, "rev-vdW-DF2": 0.4, "RPBE": 0.82}], "agreement": {"margin": 0.03, "all methods but RPBE": {"on_each_member's_sign": {"agree": 5, "disagree": 0, "too_close_to_tell": 1}, "on_each_pair's_order": {"agree": 14, "disagree": 0, "too_close_to_tell": 1}}, "all methods": {"on_each_member's_sign": {"agree": 3, "disagree": 2, "too_close_to_tell": 1}, "on_each_pair's_order": {"agree": 14, "disagree": 0, "too_close_to_tell": 1}}, "HSE06-D3(BJ) against r²SCAN+rVV10": {"on_each_member's_sign": {"agree": 6, "disagree": 0}, "on_each_pair's_order": {"agree": 15, "disagree": 0}, "mean_difference": 0.085, "mean_absolute_difference_as_percent_of_the_mean_size": 26.8, "mean_absolute_difference_in_changes_between_members_as_percent_of_their_mean_size": 3.7}, "rev-vdW-DF2 against r²SCAN+rVV10": {"on_each_member's_sign": {"agree": 5, "disagree": 0, "too_close_to_tell": 1}, "on_each_pair's_order": {"agree": 14, "disagree": 0, "too_close_to_tell": 1}, "mean_difference": 0.152, "mean_absolute_difference_as_percent_of_the_mean_size": 47.9, "mean_absolute_difference_in_changes_between_members_as_percent_of_their_mean_size": 20.2}, "ωB97M-V against r²SCAN+rVV10": {"on_each_member's_sign": {"agree": 3, "disagree": 0}, "on_each_pair's_order": {"agree": 3, "disagree": 0}, "mean_difference": -0.00667, "mean_absolute_difference_as_percent_of_the_mean_size": 18.9, "mean_absolute_difference_in_changes_between_members_as_percent_of_their_mean_size": 19.5}, "RPBE against r²SCAN+rVV10": {"on_each_member's_sign": {"agree": 3, "disagree": 2, "too_close_to_tell": 1}, "on_each_pair's_order": {"agree": 14, "disagree": 0, "too_close_to_tell": 1}, "mean_difference": 0.5, "mean_absolute_difference_as_percent_of_the_mean_size": 157.9, "mean_absolute_difference_in_changes_between_members_as_percent_of_their_mean_size": 8.4}}}]}